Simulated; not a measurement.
{"formula": "LiGaCl4", "space_group": "I-4", "property": "band gap", "method": {"name": "HSE06, without phonons or spin–orbit coupling, but for the values that name the coupling", "program": "dft"}, "caution": "The crystal's structure or ground state is in some doubt; see the notes after the results.", "structure": {"cell": {"a": 5.393, "c": 10.28}, "sites": [["Li", "2a", 0, 0, 0], ["Ga", "2c", 0, 0.5, 0.25], ["Cl", "8g", 0.2412, 0.271, 0.1281]], "relaxed_in": "r²SCAN+rVV10", "starting_structure": "a calculated one from the Open Quantum Materials Database"}, "values": {"band_gap_eV": 6.18, "gap_type": "direct", "valence_top_at": "Γ", "conduction_bottom_at": "Γ", "least_direct_gap_eV": 6.18, "band_gap_with_spin_orbit_eV": 6.16}, "ground_state": {"method": "r²SCAN+rVV10", "program": "dft", "energy_above_hull_meV_per_atom": 6, "band_gap_eV": 5.25, "magnetic_order": "none"}, "notes_on_the_results": {"notes": ["The gap with spin–orbit coupling is HSE06's, less the 0.02 eV that the coupling takes from the gap in r²SCAN on this structure.", "The remaining notes are on the crystal's structure and ground state.", "The crystal lies 6 meV per atom above another structure of this formula, one from the Materials Project in space group P2_1/c."], "on_the_method": {"known_error": "In our tests on 19 halides to which it gave over 6 eV, HSE06 was 2 eV narrower than the measured gap on average."}}, "run_times": {"this_property": ["HSE06 single point with band energies (6 atoms, 32 k-points, bands at 4 k-points): 6 s on 16 vCPUs (Intel Xeon).", "r²SCAN single point, 2 runs (6 atoms): 6 s (75 k-points) and 9 s (245 k-points) on 4 vCPUs (Intel Xeon).", "r²SCAN single point with band energies, 2 runs (6 atoms, 75 k-points): 8 s (bands at 18 k-points) and 13 s (bands at 81 k-points) on 4 vCPUs (Intel Xeon).", "r²SCAN+SOC single point with band energies (6 atoms, 75 k-points, with a search for the band edges over many further k-points): 9 s on 16 vCPUs (Intel Xeon).", "Together these used 6.4 vCPU-minutes.", "Of these, the runs added for a study of the band edges with spin–orbit coupling (methods run: r²SCAN, r²SCAN+SOC) used 4.8 vCPU-minutes.", "A calculation may also rest on runs that weren't added for it."]}}